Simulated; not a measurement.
{"series": "H that leaves one passivated site, to end in a nearby bond (at H114, a dangling bond on Ga, backed by two As and one O) in a stack of Al₂O₃ on cation-terminated In₀.₅Ga₀.₅As(001), by the charge", "what_changes": "the charge", "about": "These values are gathered from the members' own records, and the series may have further members that aren't given here. A pair of members is compared in the methods that have both. The methods disagree on it if two put it in opposite orders, each by more than any stated margin, and it's otherwise too close to tell if one is within that margin. Signs are counted likewise. A percentage is null where the mean size is within the margin. Agreement between methods doesn't show that they're right.", "quantities": [{"quantity": "the reverse barrier, in eV", "methods_and_checks": [{"for": ["no added charge"], "about": "Plane-wave PAW DFT, with waves that fade out about a cutoff of 510 eV and end at 561, the one k-point (¼, ¼, ¼) and 0.01 eV of Gaussian smearing. A learned potential proposed each route, and r²SCAN and HSE06 each relaxed its ends and its elastic band, unless a member's note says otherwise. The other hybrids are single points on HSE06's path, and the other functionals on r²SCAN's. Each member has its own lowest route, so the partner atoms can differ, as well as what the series changes. A route has a start and an end. Each is this route's own local minimum, with the reactants or the products side by side, and their lowest form can lie well under it. Against 10 measured activation energies of H₂'s reaction with dangling bonds and of the H's loss, with zero-point terms, HSE06 was 0.35 eV off on average (16% of their size). That missed our marks, but beat predicting no change between like cases. The others' mean misses were: HISS 0.36 eV (17%), r²SCAN 0.39 eV (18%). At the Si and Ge of a channel, its barriers counted from H₂ in the gas were on average 0.33 eV too low (21%), and its energies to free an H atom 0.48 eV too high (18%). Some of the measured barriers count from H₂ dissolved in the oxide, which could move that first error by 0.1 eV (6%) either way. Those are all in Si, SiGe, SiC or SiO₂, and no other material's, passivant's or step's energy was checked. On Al₂O₃ on cation-terminated In₀.₅Ga₀.₅As(001): The disorder of so small a cell leaves a built-in field of about 0.5 V/nm in the film, in HSE06, which shifts its levels with depth."}, {"for": ["+1"], "about": "Plane-wave PAW DFT, with waves that fade out about a cutoff of 510 eV and end at 561, the one k-point (¼, ¼, ¼) and 0.01 eV of Gaussian smearing. A learned potential proposed each route, and r²SCAN and HSE06 each relaxed its ends and its elastic band, unless a member's note says otherwise. The other hybrids are single points on HSE06's path, and the other functionals on r²SCAN's. Each member has its own lowest route, so the partner atoms can differ, as well as what the series changes. A route has a start and an end. Each is this route's own local minimum, with the reactants or the products side by side, and their lowest form can lie well under it. Against 10 measured activation energies of H₂'s reaction with dangling bonds and of the H's loss, with zero-point terms, HSE06 was 0.35 eV off on average (16% of their size). That missed our marks, but beat predicting no change between like cases. The others' mean misses were: HISS 0.36 eV (17%), r²SCAN 0.39 eV (18%). At the Si and Ge of a channel, its barriers counted from H₂ in the gas were on average 0.33 eV too low (21%), and its energies to free an H atom 0.48 eV too high (18%). Some of the measured barriers count from H₂ dissolved in the oxide, which could move that first error by 0.1 eV (6%) either way. Those are all in Si, SiGe, SiC or SiO₂, and no other material's, passivant's or step's energy was checked. For Al₂O₃ on cation-terminated In₀.₅Ga₀.₅As(001), the HSE06 barrier for holes from In₀.₅Ga₀.₅As into amorphous Al₂O₃, as a mean over its interfaces, is 0.50 eV (19%) under one laboratory's measurement. For Al₂O₃ on cation-terminated In₀.₅Ga₀.₅As(001), the HSE06 barrier for electrons from the valence edge of In₀.₅Ga₀.₅As into amorphous Al₂O₃, as a mean over its interfaces, is 0.08 eV (2%) under the median of 2 laboratories' measurements. On Al₂O₃ on cation-terminated In₀.₅Ga₀.₅As(001): The disorder of so small a cell leaves a built-in field of about 0.5 V/nm in the film, in HSE06, which shifts its levels with depth."}], "members": [{"member": "no added charge", "note": "It breaks As93–Ga102, As94–Ga102 and Ga102–H263. It forms As94–H263. In HSE06 and r²SCAN H263 ends on As94 alone, and not midway in a bond. In r²SCAN another route's end, with the products placed otherwise, lies 0.18 eV under this one's, so the barrier from there is that much higher. The two paths differ in whether As93–Ga102 changes, so some of the functionals' spread may come from that.", "HSE06": 0.46, "HISS": 0.51, "r²SCAN": 0.35, "RPBE": 0.37}, {"member": "+1", "note": "It breaks As94–In97, In99–O184, Ga102–H263 and O112–Al143. It forms As94–H263, In97–O112 and Al143–O184. In HSE06 and r²SCAN H263 ends on As94 alone, and not midway in a bond. In HSE06 and r²SCAN the top still has the end's bonds unstretched. They change between other images, where a top of their own wasn't climbed, and could be higher.", "HSE06": 0.97, "HISS": 1.06, "r²SCAN": 0.95}], "agreement": {"margin": 0.05, "all methods": {"on_each_member's_sign": {"agree": 2, "disagree": 0}, "on_each_pair's_order": {"agree": 1, "disagree": 0}}, "HISS against HSE06": {"on_each_member's_sign": {"agree": 2, "disagree": 0}, "on_each_pair's_order": {"agree": 1, "disagree": 0}, "mean_difference": 0.07, "mean_absolute_difference_as_percent_of_the_mean_size": 9.8, "mean_absolute_difference_in_changes_between_members_as_percent_of_their_mean_size": 7.8}, "r²SCAN against HSE06": {"on_each_member's_sign": {"agree": 2, "disagree": 0}, "on_each_pair's_order": {"agree": 1, "disagree": 0}, "mean_difference": -0.065, "mean_absolute_difference_as_percent_of_the_mean_size": 9.1, "mean_absolute_difference_in_changes_between_members_as_percent_of_their_mean_size": 17.6}}}, {"quantity": "the top's height over the separated reactants, with the site neutral, any molecule in the gas and any carrier at the band edge of In₀.₅Ga₀.₅As, in eV", "methods_and_checks": [{"for": ["no added charge"], "about": "Plane-wave PAW DFT, with waves that fade out about a cutoff of 510 eV and end at 561, the one k-point (¼, ¼, ¼) and 0.01 eV of Gaussian smearing. A learned potential proposed each route, and r²SCAN and HSE06 each relaxed its ends and its elastic band, unless a member's note says otherwise. The other hybrids are single points on HSE06's path, and the other functionals on r²SCAN's. Each member has its own lowest route, so the partner atoms can differ, as well as what the series changes. A route has a start and an end. Each is this route's own local minimum, with the reactants or the products side by side, and their lowest form can lie well under it. Against 10 measured activation energies of H₂'s reaction with dangling bonds and of the H's loss, with zero-point terms, HSE06 was 0.35 eV off on average (16% of their size). That missed our marks, but beat predicting no change between like cases. The others' mean misses were: HISS 0.36 eV (17%), r²SCAN 0.39 eV (18%). At the Si and Ge of a channel, its barriers counted from H₂ in the gas were on average 0.33 eV too low (21%), and its energies to free an H atom 0.48 eV too high (18%). Some of the measured barriers count from H₂ dissolved in the oxide, which could move that first error by 0.1 eV (6%) either way. Those are all in Si, SiGe, SiC or SiO₂, and no other material's, passivant's or step's energy was checked. On Al₂O₃ on cation-terminated In₀.₅Ga₀.₅As(001): The disorder of so small a cell leaves a built-in field of about 0.5 V/nm in the film, in HSE06, which shifts its levels with depth."}, {"for": ["+1"], "about": "Plane-wave PAW DFT, with waves that fade out about a cutoff of 510 eV and end at 561, the one k-point (¼, ¼, ¼) and 0.01 eV of Gaussian smearing. A learned potential proposed each route, and r²SCAN and HSE06 each relaxed its ends and its elastic band, unless a member's note says otherwise. The other hybrids are single points on HSE06's path, and the other functionals on r²SCAN's. Each member has its own lowest route, so the partner atoms can differ, as well as what the series changes. A route has a start and an end. Each is this route's own local minimum, with the reactants or the products side by side, and their lowest form can lie well under it. Against 10 measured activation energies of H₂'s reaction with dangling bonds and of the H's loss, with zero-point terms, HSE06 was 0.35 eV off on average (16% of their size). That missed our marks, but beat predicting no change between like cases. The others' mean misses were: HISS 0.36 eV (17%), r²SCAN 0.39 eV (18%). At the Si and Ge of a channel, its barriers counted from H₂ in the gas were on average 0.33 eV too low (21%), and its energies to free an H atom 0.48 eV too high (18%). Some of the measured barriers count from H₂ dissolved in the oxide, which could move that first error by 0.1 eV (6%) either way. Those are all in Si, SiGe, SiC or SiO₂, and no other material's, passivant's or step's energy was checked. For Al₂O₃ on cation-terminated In₀.₅Ga₀.₅As(001), the HSE06 barrier for holes from In₀.₅Ga₀.₅As into amorphous Al₂O₃, as a mean over its interfaces, is 0.50 eV (19%) under one laboratory's measurement. For Al₂O₃ on cation-terminated In₀.₅Ga₀.₅As(001), the HSE06 barrier for electrons from the valence edge of In₀.₅Ga₀.₅As into amorphous Al₂O₃, as a mean over its interfaces, is 0.08 eV (2%) under the median of 2 laboratories' measurements. On Al₂O₃ on cation-terminated In₀.₅Ga₀.₅As(001): The disorder of so small a cell leaves a built-in field of about 0.5 V/nm in the film, in HSE06, which shifts its levels with depth."}], "members": [{"member": "no added charge", "note": "It breaks As93–Ga102, As94–Ga102 and Ga102–H263. It forms As94–H263. In HSE06 and r²SCAN H263 ends on As94 alone, and not midway in a bond. In r²SCAN another route's end, with the products placed otherwise, lies 0.18 eV under this one's, so the barrier from there is that much higher. The two paths differ in whether As93–Ga102 changes, so some of the functionals' spread may come from that.", "HSE06": 1.77, "HISS": 1.97, "r²SCAN": 1.67, "RPBE": 1.53}, {"member": "+1", "note": "It breaks As94–In97, In99–O184, Ga102–H263 and O112–Al143. It forms As94–H263, In97–O112 and Al143–O184. In HSE06 and r²SCAN H263 ends on As94 alone, and not midway in a bond. In HSE06 and r²SCAN the top still has the end's bonds unstretched. They change between other images, where a top of their own wasn't climbed, and could be higher.", "HSE06": 1.52, "HISS": 1.56, "r²SCAN": 1.68}], "agreement": {"margin": 0.05, "all methods": {"on_each_member's_sign": {"agree": 2, "disagree": 0}, "on_each_pair's_order": {"agree": 0, "disagree": 0, "too_close_to_tell": 1}}, "HISS against HSE06": {"on_each_member's_sign": {"agree": 2, "disagree": 0}, "on_each_pair's_order": {"agree": 1, "disagree": 0}, "mean_difference": 0.12, "mean_absolute_difference_as_percent_of_the_mean_size": 7.3, "mean_absolute_difference_in_changes_between_members_as_percent_of_their_mean_size": 64.0}, "r²SCAN against HSE06": {"on_each_member's_sign": {"agree": 2, "disagree": 0}, "on_each_pair's_order": {"agree": 0, "disagree": 0, "too_close_to_tell": 1}, "mean_difference": 0.03, "mean_absolute_difference_as_percent_of_the_mean_size": 7.9, "mean_absolute_difference_in_changes_between_members_as_percent_of_their_mean_size": 104.0}}}]}